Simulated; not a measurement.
{"formula": "Cu2O", "space_group": "Pn-3m", "property": "band gap under pressure", "method": {"name": "r²SCAN, from cells of slightly less and more volume with the shape and atoms relaxed, at 0 K", "program": "dft", "known_error": "In our tests of r²SCAN on nine mostly stiff crystals without moments, the gap's dE/d ln V was on average 1.0 eV from the measured one and its dE/dP 7 meV per GPa, though a soft crystal's error per GPa can be many times that."}, "notes": ["The remaining notes are on the crystal's structure and ground state.", "r²SCAN binds monovalent Cu in oxides too weakly against divalent Cu and the metal, by about 0.1 eV for each Cu atom in our test against measurement. So it makes Cu₂O unstable against CuO and Cu, though the real one is stable.", "r²SCAN puts Cu's and Ag's filled d levels too high, so such a compound's gap is typically 0.8 to 1.5 eV too narrow, and can close."], "values": {"gap_slope_with_pressure_meV_per_GPa": 18.3, "gap_slope_with_log_volume_eV": -2.33, "least_direct_gap_slope_with_log_volume_eV": -2.33, "hydrostatic_bulk_modulus_GPa": 127}, "measured": ["The measured bulk modulus is 112 GPa (quoted by Gupta et al., arXiv:1311.4701, 2013).", "Crystals usually soften as they warm, so a modulus that is measured at room temperature tends to lie below the true one at 0 K.", "Measured: bulk modulus 111.96 GPa (298 K, adiabatic).", "Measured: bulk modulus 105 GPa."], "structure": {"origin_choice": 2, "cell": {"a": 4.246}, "sites": [["Cu", "4b", 0, 0, 0], ["O", "2a", 0.25, 0.25, 0.25]], "relaxed_in": "r²SCAN", "starting_structure": "a measured one from the Crystallography Open Database"}, "ground_state": {"method": "r²SCAN", "program": "dft", "energy_above_hull_meV_per_atom": 27, "band_gap_eV": 0.79, "magnetic_order": "none"}, "notes_on_the_results": {"notes": ["With 2% less and more volume (steps of 0.02 in ln V), and the shape and atoms relaxed, the pressure changes by +2.66 and −2.43 GPa, which is a bulk modulus of 127 GPa.", "The r²SCAN gap changes by +48 meV when squeezed and by −46 meV when stretched, so dE/d ln V is −2.33 eV and dE/dP is 18.3 meV per GPa.", "The gap stays direct, so the least direct gap has nearly the same slope."]}, "run_times": {"this_property": ["r²SCAN relaxation in a fixed cell, 3 runs (6 atoms, 500 k-points, 1 step): 5 to 6 s each on 4 vCPUs, summing to 16 s.", "r²SCAN single point with band energies, 3 runs (6 atoms, bands at 19 k-points): from 5 s to 6 s (both of those: 250 k-points) on 4 vCPUs (AMD EPYC), summing to 17 s.", "Together these used 2.2 vCPU-minutes."]}}